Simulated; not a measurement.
{"formula": "Ca2InNbO6", "space_group": "P2_1/c", "property": "elastic stiffness", "method": {"name": "r²SCAN, from the stresses under strains of about 1% with the atoms relaxed, at 0 K", "program": "dft", "known_error": "In our tests of r²SCAN on semiconductors and insulators without moments, the bulk modulus was typically 6% from the measured one (167 crystals), and the shear modulus 4%, mostly too high (57)."}, "notes": ["The constants are the independent ones, in Voigt's notation, with x along a and y in the plane of a and b.", "The first three moduli are a polycrystal's, as Hill's means of Reuss's and Voigt's bounds, and they give the sound speeds and the Debye temperature. The hydrostatic bulk modulus is a single crystal's, in the limit of zero pressure. The minimum conductivity is Cahill's estimate of what vibrations alone would carry in the same solid fully disordered, at high temperature, and isn't the crystal's.", "An elastically stable crystal can still have unstable vibrations.", "The remaining notes are on the crystal's structure and ground state.", "In a wide-gap oxide of Ti, V, Nb, Ta, Mo or W, the gap in r²SCAN is typically 0 to 15% below the measured edge of absorption, by our tests."], "structure": {"cell": {"a": 5.512, "b": 5.722, "c": 9.634, "beta": 124.74}, "sites": [["Ca", "4e", 0.2327, 0.0552, 0.7473], ["In", "2a", 0, 0, 0], ["Nb", "2d", 0.5, 0, 0.5], ["O", "4e", 0.1564, 0.1897, 0.4486], ["O", "4e", 0.2547, 0.7123, 0.4403], ["O", "4e", 0.3669, 0.0407, 0.2609]], "relaxed_in": "r²SCAN", "starting_structure": "a calculated one from the Open Quantum Materials Database"}, "values": {"bulk_modulus_GPa": 162, "shear_modulus_GPa": 83.0, "young_modulus_GPa": 213, "poisson_ratio": 0.28, "elastically_stable": true, "elastic_constants_GPa": {"C11": 256, "C12": 120, "C13": 99.0, "C22": 293, "C23": 103, "C33": 270, "C44": 92.2, "C55": 77.2, "C66": 82.4, "C15": 0.7, "C25": -5.7, "C35": 10.7, "C46": -1.7}, "density_g_per_cm3": 5.11, "hydrostatic_bulk_modulus_GPa": 162, "bulk_modulus_bounds_GPa": [162, 163], "shear_modulus_bounds_GPa": [82.6, 83.5], "universal_anisotropy_index": 0.06, "bulk_over_shear_modulus": 1.95, "young_moduli_along_x_y_z_GPa": [193, 222, 216], "linear_compressibilities_along_x_y_z_per_TPa": [2.24, 1.7, 2.24], "longitudinal_sound_speed_km_per_s": 7.31, "transverse_sound_speed_km_per_s": 4.03, "mean_sound_speed_km_per_s": 4.49, "debye_temperature_K": 577, "minimum_lattice_thermal_conductivity_W_per_m_K": 1.6}, "ground_state": {"method": "r²SCAN", "program": "dft", "energy_above_hull_meV_per_atom": 0, "magnetic_order": "none"}, "run_times": {"this_property": ["r²SCAN relaxation in a fixed cell for the elastic constants, 9 runs (20 atoms, 72 k-points): from 8 s (1 step) to 25 s (4 steps) on 16 vCPUs (AMD EPYC), summing to 2.6 min."]}}